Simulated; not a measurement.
{"formula": "Li2SiO3", "space_group": "Cmc2_1", "property": "electronic permittivity and Born charges", "method": {"name": "HSE06 perturbation theory, with the ions held, on the structure from r²SCAN", "program": "dft", "known_error": "In our tests of HSE06 on 19 crystals without moments, the electronic permittivity was typically 2% from the measured one, and at worst 35% too low."}, "notes": ["The indices and the reflectance, at normal incidence, hold well below the gap and above the vibrations, and the polarisability is by Clausius and Mossotti's relation. A single permittivity is a mean over directions, and the single index and the reflectance follow from the mean electronic permittivity. The principal indices are listed lowest first, and the birefringence is their spread.", "Tensors have x along a and y in the plane of a and b, and a Born tensor is that of the atom at its site's listed position, with a row for each direction of the field. An element's sites are numbered in the structure's order.", "The structure's stability wasn't tested in HSE06.", "The remaining notes are on the crystal's structure and ground state.", "The gap in r²SCAN is typically 20 to 30% too narrow, by our tests."], "structure": {"cell": {"a": 9.353, "b": 5.364, "c": 4.665}, "sites": [["Li", "8b", 0.1741, 0.1562, 0], ["Si", "4a", 0, 0.3281, 0.4959], ["O", "4a", 0, 0.3845, 0.8503], ["O", "8b", 0.1452, 0.1901, 0.4128]], "relaxed_in": "r²SCAN", "starting_structure": "a measured one from the Crystallography Open Database"}, "values": {"electronic_permittivity": 2.52, "refractive_index": 1.59, "principal_refractive_indices": [1.578, 1.58, 1.601], "birefringence": 0.023, "reflectance_below_the_gap": 0.051, "electronic_polarisability_Å3_per_formula_unit": 4.69, "electronic_permittivity_tensor": [[2.49, 0, 0], [0, 2.5, 0], [0, 0, 2.56]], "born_charges_e": [{"site": "Li", "mean": 1.04, "tensor": [[1.06, 0.06, -0.03], [-0.04, 1.03, 0.02], [0.01, -0.02, 1.05]]}, {"site": "Si", "mean": 2.98, "tensor": [[2.81, 0, 0], [0, 2.96, 0.19], [0, -0.17, 3.19]]}, {"site": "O1", "mean": -1.77, "tensor": [[-1.16, 0, 0], [0, -1.86, -0.49], [0, -0.56, -2.29]]}, {"site": "O2", "mean": -1.65, "tensor": [[-1.88, 0.21, 0.11], [0.31, -1.58, -0.1], [0.1, -0.03, -1.49]]}]}, "measured": ["Measured: refractive index 1.584 (at 589 nm, least principal value).", "Measured: refractive index 1.609 (at 589 nm, greatest principal value).", "Measured: refractive index 1.604 (greatest principal value)."], "ground_state": {"method": "r²SCAN", "program": "dft", "energy_above_hull_meV_per_atom": 0, "magnetic_order": "none"}, "run_times": {"this_property": ["HSE06 single point (12 atoms, 24 k-points): 6 s on 16 vCPUs (AMD EPYC).", "HSE06 DFPT permittivity and Born charges with their ground state (12 atoms, 24 k-points, further k-points of its own for the field's response): 24 s on 16 vCPUs (AMD EPYC).", "Together these used 8.0 vCPU-minutes."]}}